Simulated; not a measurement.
{"formula": "YCo5Ga7", "space_group": "Imm2", "property": "magnetocrystalline anisotropy and orbital moments", "method": {"name": "r²SCAN with spin–orbit coupling, in the projected form, by second variation, summed by tetrahedra, without the spins' canting", "program": "dft", "known_error": "On 20 ferromagnetic metals in our tests, given their measured structures and orders, it had the measured easy direction for 16 and the anisotropy constant within a factor of two for 10, but another order can reverse its sign. r²SCAN has no unique form for spins that can tilt. On 60 random magnets with small cells, in the DFT code but with smearing, older PAW data and coarser k-meshes, the spin–orbit part in its multicollinear form, which we trust less, differed from the projected form's by a median of 21%, and had the other sign for 6."}, "notes": ["The anisotropy is for 0 K, and includes the dipolar energy. We haven't tested the orbital moments against measurements.", "An element's sites are numbered as they come in the structure.", "The remaining notes are on the crystal's structure and ground state.", "r²SCAN puts the magnetic metals Cr, Fe and Co too low in energy beside many of their compounds, so one that has been made can seem unstable, most of all where that element is among its competing phases.", "r²SCAN can give a metal moments that are too large, or that the real one lacks, and can choose the wrong order."], "caution": "Some of these results are doubtful; see the notes after them.", "structure": {"cell": {"a": 4.932, "b": 8.659, "c": 8.496}, "sites": [["Y", "2a", 0, 0, 0], ["Co", "2b", 0, 0.5, 0.275], ["Co", "8e", 0.2445, 0.2556, 0.7526], ["Ga", "2a", 0, 0, 0.3531], ["Ga", "2a", 0, 0, 0.662], ["Ga", "2b", 0, 0.5, 0.7336], ["Ga", "4d", 0, 0.2988, 0.4931], ["Ga", "4d", 0, 0.3466, 0.0175]], "relaxed_in": "r²SCAN", "starting_structure": "a calculated one from the Alexandria database"}, "values": {"anisotropy_constant_MJ_per_m3": 0.021, "anisotropy_energy_meV_per_magnetic_atom": 0.0047, "hard_axis": "a", "direction_is_clear_of_the_k_point_error": false, "spin_magnetisation_T": 0.42, "orbital_moments_μB": {"spins along b": {"Y": -0.01, "Co1": 0.09, "Co2": 0.073, "Ga1": -0.001, "Ga2": 0.0, "Ga3": 0.001, "Ga4": -0.003, "Ga5": -0.003}, "spins along c": {"Y": -0.006, "Co1": 0.078, "Co2": 0.072, "Ga1": -0.003, "Ga2": -0.004, "Ga3": -0.003, "Ga4": 0.0, "Ga5": -0.001}}}, "ground_state": {"method": "r²SCAN", "program": "dft", "energy_above_hull_meV_per_atom": 39, "magnetic_order": "ferromagnetic"}, "notes_on_the_results": {"notes": ["Spin–orbit coupling is added to the collinear state by second variation. In r²SCAN the spin moments within atomic spheres are Co1 1.44, Co2 1.45, Ga1 −0.03, Ga2 −0.04, Ga4 −0.03, Ga5 −0.03 μB.", "The easiest direction comes out as b. Spins along c cost 0.0047 meV per magnetic atom more, and along a, the hardest, 0.2749. The barrier between the first two is K = 0.021 MJ/m³, to within about 0.016 from the k-points and how they are summed. K is too near its error, so which direction is easier isn't settled.", "In meV per magnetic atom, the energy along c less that along b is made of −0.0035 from spin–orbit coupling in second variation with smearing, −0.0016 from removing the smearing and +0.0098 from the dipolar fields between the atoms (without a sample's shape). Half the change in each element's spin–orbit energy is Y +0.0068, Co +0.0121, Ga −0.0224. That splits what two elements cause together equally between them, and would add up to the first part if second order were exact.", "Orbital moments are means over a site's atoms, projected on orthogonalised (Löwdin) atomic orbitals, in second variation, and positive where parallel to the atom's spin.", "The anisotropy field 2|K|/M would be 0.125 T and the hardness 0.39, but no field, magnetic hardness or energy product is given as a value, since K's sign isn't settled.", "The elements' parts nearly cancel, so second variation may be far off a self-consistent result.", "The dipolar part is summed over the spin density of the run without spin–orbit coupling. It leaves out each atom's field on itself, taking an atom to be all the points that lie nearest to it. With touching spheres as the atoms, it would be +0.0096 meV per magnetic atom, in place of +0.0098.", "In its projected form, r²SCAN sees the spin density only along the direction that is being tested, so a tilt of the spins away from that direction has no exchange field. Symmetry lets the spins cant when they lie along some of these directions. The projected form leaves out the energy of that canting, which can exceed the whole anisotropy, and reverse its sign.", "The finest k-mesh has 8,748 points. The directions' energies are summed on it by tetrahedra, which have no smearing but converge more slowly with the k-mesh. The density, the spin and orbital moments and the elements' shares have a Gaussian smearing of 0.1 eV. The PAW data and the cutoff, of 561 eV, are the defaults of the DFT code."]}, "run_times": {"this_property": ["r²SCAN single point (13 atoms, 324 k-points, spin-polarised): 33 s on 8 vCPUs (Intel Xeon).", "NumPy and SciPy, dipolar sum over the spin density: 4 s on 8 vCPUs (Intel Xeon).", "r²SCAN single point with force-theorem magnetic anisotropy, continued from the converged state, 2 runs (13 atoms, 324 k-points, spin-polarised): 4.5 min (2,592-point k-mesh for the non-self-consistent bands) and 13 min (8,748-point k-mesh for the non-self-consistent bands) on 8 vCPUs (Intel Xeon).", "Together these used 2.4 vCPU-hours."]}}